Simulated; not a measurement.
{"formula": "ScTi4Zn5", "space_group": "P4/mmm", "property": "electric field gradients and quadrupole couplings", "method": {"name": "r²SCAN", "program": "dft", "known_error": "In our tests on 74 crystals, none a known magnet or with a U, 83 quadrupole couplings lay typically 10% from the measured ones, but small ones can be far off, and in four salts with nearly degenerate d orbitals Fe's Mössbauer splittings were mostly 1.6 to 3 times too large."}, "notes": ["The gradients are for atoms at rest. Vzz is the tensor's principal value of largest size. A coupling is the size of eQVzz/h, for the isotope's tabulated quadrupole moment Q (Stone, IAEA, INDC(NDS)-0833, 2021). A site's number counts its element's sites in the structure's order.", "The gradients are those of the magnetic state, whose order, uneven filling of the orbitals or slight distortion can give a site a gradient or an asymmetry that the structure's symmetry forbids. Where it makes a site's atoms differ, the largest is given. An NQR line leaves out the hyperfine field of that order, which would split it.", "The remaining notes are on the crystal's structure and ground state.", "r²SCAN can give a metal moments that are too large, or that the real one lacks, and can choose the wrong order."], "caution": "Some of these results are doubtful; see the notes after them.", "structure": {"cell": {"a": 3.198, "c": 15.615}, "sites": [["Sc", "1a", 0, 0, 0], ["Ti", "2g", 0, 0, 0.2086], ["Ti", "2g", 0, 0, 0.4022], ["Zn", "1d", 0.5, 0.5, 0.5], ["Zn", "2h", 0.5, 0.5, 0.1113], ["Zn", "2h", 0.5, 0.5, 0.3057]], "relaxed_in": "r²SCAN", "starting_structure": "a calculated one from the Alexandria database"}, "values": {"sites": {"Sc": {"Vzz_1e21_V_per_m2": -1.19, "asymmetry": 0.5, "Vzz_axis": "along c", "isotope": "45Sc", "quadrupole_coupling_size_MHz": 6.34, "highest_NQR_line_MHz": 1.32}, "Ti1": {"Vzz_1e21_V_per_m2": -0.71, "asymmetry": 0.14, "isotope": "49Ti", "quadrupole_coupling_size_MHz": 4.23, "highest_NQR_line_MHz": 0.905}, "Ti2": {"Vzz_1e21_V_per_m2": 0.52, "asymmetry": 0.15, "isotope": "49Ti", "quadrupole_coupling_size_MHz": 3.11, "highest_NQR_line_MHz": 0.664}, "Zn1": {"Vzz_1e21_V_per_m2": -0.42, "asymmetry": 0.35, "isotope": "67Zn", "quadrupole_coupling_size_MHz": 1.23, "highest_NQR_line_MHz": 0.361}, "Zn2": {"Vzz_1e21_V_per_m2": -0.32, "asymmetry": 0.91, "isotope": "67Zn", "quadrupole_coupling_size_MHz": 0.956, "highest_NQR_line_MHz": 0.256}, "Zn3": {"Vzz_1e21_V_per_m2": -0.51, "asymmetry": 0.36, "isotope": "67Zn", "quadrupole_coupling_size_MHz": 1.49, "highest_NQR_line_MHz": 0.436}}}, "ground_state": {"method": "r²SCAN", "program": "dft", "energy_above_hull_meV_per_atom": 34, "magnetic_order": "antiferromagnetic"}, "notes_on_the_results": {"notes": ["At Ti1, Ti2, Zn1, Zn2 and Zn3, a coarser mesh of k-points may change the gradient by up to a quarter, or by 0.04 × 10²¹ V/m² where it is small.", "Where the asymmetry is near 1, Vzz's sign and axis say little.", "The remaining notes are on the crystal's structure and ground state.", "In its magnetic order, a distortion strains the crystal by up to 0.9%, which is averaged out in the structure that is given."]}, "run_times": {"this_property": ["r²SCAN single point with electric field gradients, 2 runs (20 atoms, spin-polarised): 93 s (312 k-points) and 2.8 min (588 k-points) on 16 vCPUs (AMD EPYC)."]}}